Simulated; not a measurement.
{"formula": "Ga3Sn2", "space_group": "R-3m", "property": "Bader charges", "method": {"name": "r²SCAN, with Bader's analysis of the density", "program": "our DFT code", "known_error": "In our tests on over 100 crystals, our DFT code's and VASP's mean charges of an element differed by 0.01 e in the median, and by about 0.3 e at most, in perchlorates, where our DFT code's match a calculation with all the electrons."}, "notes": ["A Bader charge is not an oxidation state: in a salt it's usually smaller, and in an alloy it also counts how the atoms share the space.", "Our own script averages the atoms' charges, and gives any maximum of the density on a bond between two like atoms of a non-metal or metalloid to those atoms.", "Electrons between the atoms, as in an electride, count as an atom's unless the density has a maximum there.", "The values leave out spin–orbit coupling.", "The remaining notes are on the crystal's structure and ground state.", "r²SCAN puts grey tin, the reference for Sn, about 0.1 eV per atom too far below white tin, the metal (against the real difference in Mehl et al., arXiv:2010.07168). So a metal's formation energy can be about 0.1 eV too high for each Sn atom, as our fit to measured intermetallics also finds, with a wide scatter. That changes its energy above the hull only where elemental Sn is a competing phase."], "structure": {"cell": {"a": 4.025, "c": 24.083}, "sites": [["Ga", "3a", 0, 0, 0], ["Ga", "6c", 0, 0, 0.3876], ["Sn", "6c", 0, 0, 0.2086]], "relaxed_in": "r²SCAN", "starting_structure": "a calculated one from the Alexandria database"}, "values": {"mean_charges_e": {"Ga": -0.04, "Sn": 0.06}, "mean_basin_volumes_Å3": {"Ga": 19.5, "Sn": 27.1}}, "ground_state": {"method": "r²SCAN", "program": "our DFT code", "energy_above_hull_meV_per_atom": 144, "magnetic_order": "none"}, "run_times": {"this_property": ["Our DFT code, r²SCAN single point with Bader charges (5 atoms, 864 k-points): 16 s on 4 vCPUs (Intel Xeon)."]}}